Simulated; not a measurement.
{"formula": "RbRaUO4", "space_group": "I4mm", "property": "relaxed structure and formation energy", "method": {"name": "r²SCAN+U (U = 1 eV on uranium)", "program": "dft", "known_error": "On oxides and halides of Ce and uranium in our tests, it missed measured formation enthalpies by 0.04 eV per atom on average."}, "notes": ["DFT took every step of the relaxation. No distortion of lower symmetry was looked for, except any that an order of spins or orbitals brings, so the crystal may be unstable against one.", "The values with spin–orbit coupling rest on a further run, with no atom moved and the spins started along c. All the others leave it out.", "The hull is built from a list of measured and predicted phases of these elements, in the same method. Most of those were relaxed by a learned potential and then loosely by DFT, which in a few left the potential's cell as it was.", "The energies of the metals with a U, and of O₂, F₂ and Cl₂, each have a shift that is fitted to measured formation enthalpies.", "A label such as O1 counts that element's sites, in the structure's order.", "The formation energy is relative to bcc Rb, bcc Ra, uranium's fitted energy and O₂'s fitted energy.", "Our list of phases has no other structure of this formula, so none was compared.", "Nearly all the compounds of Ra from which the hull is built are copies of like elements' compounds, so a missing competing phase is likelier than usual.", "The moments on uranium are the spins alone, without the orbital moment, which opposes the spin and is usually as large or larger. The real moments on uranium, and their order, may be quite different, or they may vanish.", "Radium and uranium have no stable isotopes, so this crystal is radioactive.", "Its gap is called direct or indirect in the zone of the magnetic cell, which is twice as large as the crystal's primitive cell and folds its bands.", "The formation energy isn't corrected for spin–orbit coupling.", "In our tests on UO₂, CeO₂ and CeF₃, the gap in r²SCAN+U was about 1 to 3 eV too narrow (against the measured gaps in Chen and Kaltsoyannis, J. Phys. Chem. C 126, 11426, 2022; Lukens et al., Chemical Science, 2023; and Itoh et al., Journal of Luminescence, 2009).", "With spin–orbit coupling a gap in r²SCAN+U is usually too narrow, so it needn't be nearer the real one than the gap without.", "r²SCAN+U can choose the wrong magnetic order, or give one to a crystal that really has none."], "caution": "Some of these results are doubtful; see the notes after them.", "values": {"formation_energy_eV_per_atom": -3.096, "energy_above_hull_meV_per_atom": 0, "band_gap_eV": 2.37, "gap_is_direct": false, "least_direct_gap_eV": 2.4, "density_g_per_cm3": 7.55, "volume_Å3_per_atom": 19.29, "magnetic_order": "antiferromagnetic", "kind_of_order_is_decided_in_this_method": true, "net_moment_μB_per_formula_unit": 0.0, "band_gap_with_spin_orbit_eV": 1.96, "dimensions_of_bonding": 3, "is_polar": true, "nearest_neighbours_Å": {"U–O": 2.04, "Ra–O": 2.74, "Rb–O": 2.81}, "neighbours": {"Rb": "9 O (1 at 2.81, 4 at 3.09 and 4 at 3.13 Å)", "Ra": "9 O (1 at 2.74, 4 at 2.96 and 4 at 3.13 Å)", "U": "6 O (1 at 2.04, 1 at 2.08 and 4 at 2.22 Å) [UO₆ octahedron, angles 86 to 94°]", "O1": "1 U at 2.04 Å, 1 Ra at 2.74 Å and 4 Rb at 3.13 Å", "O2": "1 U at 2.08 Å, 1 Rb at 2.81 Å and 4 Ra at 3.13 Å", "O3": "2 U at 2.22 Å (172° apart), 2 Ra at 2.96 Å and 2 Rb at 3.09 Å"}, "shortest_distances_of_other_pairs_Å": {"Rb–U": 3.72, "Ra–U": 3.78}, "lowest_mixture_of_other_formulas": [{"formula": "Rb2RaU2O7", "space_group": "I4/mmm", "share_of_atoms": 0.857, "formation_energy_eV_per_atom": -3.137, "structure_is_by_analogy": true}, {"formula": "RaO", "space_group": "Fm-3m", "share_of_atoms": 0.143, "formation_energy_eV_per_atom": -2.601, "structure_is_by_analogy": true}], "energy_above_that_mixture_meV_per_atom": -36}, "structure": {"cell": {"a": 4.426, "c": 13.788}, "sites": [["Rb", "2a", 0, 0, 0], ["Ra", "2a", 0, 0, 0.299], ["U", "2a", 0, 0, 0.6454], ["O", "2a", 0, 0, 0.4975], ["O", "2a", 0, 0, 0.796], ["O", "4b", 0, 0.5, 0.1566]], "relaxed_in": "r²SCAN+U (U = 1 eV on uranium)", "before_relaxation": {"source": "a guess, made by putting other elements into a known structure and scaling its cell", "space_group": "I4mm", "cell": {"a": 4.623, "c": 14.065}, "sites": [["Rb", "2a", 0, 0, 0], ["Ra", "2a", 0, 0, 0.2981], ["U", "2a", 0, 0, 0.6459], ["O", "2a", 0, 0, 0.4934], ["O", "2a", 0, 0, 0.8009], ["O", "4b", 0, 0.5, 0.1566]]}}, "notes_on_the_results": {"notes": ["Through its 9 O, Ra shares faces with 4 Ra and 4 U, and corners with 4 Ra and 1 U. Through its 6 O, U shares faces with 4 Ra, and corners with 1 Ra and 4 U (U–O–U 172°). That count leaves out Rb.", "Occupations of the f shells' natural orbitals, out of 1 for each spin, with U = 1 eV on uranium: U, majority 1.00, 0.33, 0.19 × 2, 0.09 × 2, 0.06 and minority 0.25, 0.15 × 2, 0.08 × 2, 0.06, 0.00. These 5f orbitals are found without spin–orbit coupling, which would mix them, so the real states are combinations of them.", "The electrons with a U may settle in several states, and this is the lowest that a search found in this cell."]}, "run_times": {"relaxation_and_ground_state": ["r²SCAN+U single point, 12 runs: from 17 s (7 atoms, 75 k-points, light settings) to 74 s (7 atoms, 288 k-points, spin-polarised) on 4 vCPUs (Intel Xeon), summing to 6.7 min.", "r²SCAN+U single point (14 atoms, 144 k-points, spin-polarised): 55 s on 16 vCPUs (Intel Xeon).", "r²SCAN+U search for the lowest filling of the orbitals, 2 runs (spin-polarised, light settings): 30 s (14 atoms, 3×3×3 k-mesh) and 55 s (7 atoms, 25 k-points) on 4 vCPUs (Intel Xeon).", "r²SCAN+U relaxation (7 atoms, 75 k-points, spin-polarised, 8 steps): 2.0 min on 4 vCPUs (Intel Xeon).", "r²SCAN+U single point with band energies, 2 runs (14 atoms, 144 k-points, spin-polarised): 50 s (bands at 23 k-points) and 80 s (bands at 63 k-points) on 16 vCPUs (Intel Xeon).", "r²SCAN+U single point with band energies (14 atoms, 36 k-points, bands at 11 k-points, spin-polarised): 92 s on 4 vCPUs (Intel Xeon).", "r²SCAN+U+SOC single point with band energies, 2 runs (14 atoms, 36 k-points): 2.7 min (bands at 11 k-points) and 14 min (with a search for the band edges over many further k-points) on 16 vCPUs (Intel Xeon).", "Together these used 6.1 vCPU-hours."]}}